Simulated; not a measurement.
{"formula": "MgCuAu2", "space_group": "P4/mmm", "property": "Bader charges", "method": {"name": "r²SCAN, with Bader's analysis of the density", "program": "our DFT code", "known_error": "In our tests on over 100 crystals, our DFT code's and VASP's mean charges of an element differed by 0.01 e in the median, and by about 0.3 e at most, in perchlorates, where our DFT code's match a calculation with all the electrons."}, "notes": ["A Bader charge is not an oxidation state: in a salt it's usually smaller, and in an alloy it also counts how the atoms share the space.", "Our own script averages the atoms' charges, and gives any maximum of the density on a bond between two like atoms of a non-metal or metalloid to those atoms.", "Electrons between the atoms, as in an electride, count as an atom's unless the density has a maximum there.", "The values leave out spin–orbit coupling."], "structure": {"cell": {"a": 3.253, "c": 6.009}, "sites": [["Mg", "1a", 0, 0, 0], ["Cu", "1b", 0, 0, 0.5], ["Au", "2h", 0.5, 0.5, 0.2622]], "relaxed_in": "r²SCAN", "starting_structure": "a calculated one from the Alexandria database"}, "values": {"mean_charges_e": {"Mg": 1.63, "Cu": 0.28, "Au": -0.96}, "mean_basin_volumes_Å3": {"Mg": 5.4, "Cu": 11.8, "Au": 23.2}}, "ground_state": {"method": "r²SCAN", "program": "our DFT code", "energy_above_hull_meV_per_atom": 25, "magnetic_order": "none"}, "run_times": {"this_property": ["Our DFT code, r²SCAN single point with Bader charges (4 atoms, 3,200 k-points): 25 s on 4 vCPUs (Intel Xeon)."]}}